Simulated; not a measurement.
{"formula": "KGdPdO3", "space_group": "C2/m", "property": "lattice thermal conductivity", "of": {"temperature_K": 300}, "method": {"name": "the phonons' Boltzmann equation with three-phonon, four-phonon and isotope scattering but none by spins, and wave-like tunnelling between branches, on forces from r²SCAN", "program": "The DFT code, phono3py 4.13 and FourPhonon 1.3, with our own scripts for the force constants", "known_error": "In our test of r²SCAN near 300 K on 7 crystals with such strongly damped phonons, it was typically a factor of 1.4 from the measured value, and mostly too low. None of those was a metal or a magnet, or held hydrogen."}, "notes": ["The conductivity is a mean over directions, for the perfect lattice as it is at 0 K, whether or not that survives to this temperature.", "The force constants were fitted to the forces in 118 randomly displaced supercells, with Born charges found by perturbation theory with PBEsol, on the crystal as relaxed in that.", "The forces are those of the antiferromagnetic state that was calculated, at 0 K. Heat that the spins carry is left out, and so is their scattering of phonons. That scattering would lower the lattice's part, above all where the spins are disordered. In our test at 300 K, MnF₂, MnO and MnTe, and NiO and Fe₂O₃ with a U, came out at 0.7 to 1.4 times their measured conductivities, but Cr₂O₃ at 3.4 times.", "The strongest bonds set the cubic forces' share, which says little of a loosely held atom.", "The carriers' medians are weighted by the heat that each mode carries, and that of the free path needn't be the product of the other two. These medians follow whichever modes still carry the heat, so more scattering can raise them.", "The carriers' speed along a direction is only its part that way, and the figures that name no direction are of the mean.", "Branches are counted from the lowest at each wavevector.", "The phonons' mesh has 910 wavevectors, and a listed mode's share of the heat is that of all its equivalent wavevectors together. The modes nearest Γ also stand for the longer waves that the mesh misses, so their shares, and those of the lowest frequencies, depend on the mesh.", "Tunnelling between branches is in the conductivity, and is left out of the shares of the heat and of the medians.", "The heat capacity and the diffusivity too are the vibrations' alone.", "Wavevectors q are in the reciprocal axes of the conventional cell.", "The remaining notes are on the crystal's structure and ground state.", "r²SCAN can choose the wrong magnetic order, or give one to a crystal that really has none."], "caution": "Some of these results are doubtful; see the notes after them.", "structure": {"cell": {"a": 13.033, "b": 3.908, "c": 7.337, "beta": 104.48}, "sites": [["K", "4i", 0.1436, 0, 0.0635], ["Gd", "4i", 0.15, 0, 0.5768], ["Pd", "4i", 0.4929, 0, 0.7245], ["O", "4i", 0.0064, 0, 0.3115], ["O", "4i", 0.3293, 0, 0.6319], ["O", "4i", 0.3471, 0, 0.2268]], "relaxed_in": "r²SCAN", "starting_structure": "a measured one from the Crystallography Open Database"}, "values": {"conductivity_W_per_m_K": 3.5, "conductivity_by_axis_W_per_m_K": {"a": 4.8, "b": 4.5, "c": 1.5}, "principal_conductivities_W_per_m_K": [1.4, 4.5, 4.8], "isotopically_pure_conductivity_W_per_m_K": 3.6, "conductivity_in_100_nm_grains_W_per_m_K": 2.5, "conductivity_by_axis_within_one_100_nm_grain_W_per_m_K": {"a": 3.2, "b": 3.4, "c": 1.1}, "frequency_below_which_heat_is_carried_in_100_nm_grains_cm-1": {"50%": 67, "90%": 332}, "percent_of_heat_by_the_lowest_three_branches_in_100_nm_grains": 62, "lattice_thermal_diffusivity_mm2_per_s": 1.5, "isochoric_heat_capacity_MJ_per_m3_K": 2.33, "heat_carriers": {"median_free_path_nm": 28, "median_speed_km_per_s": 2.8, "median_lifetime_ps": 10, "percent_of_heat_capacity_that_carries_half_the_heat": 0.68}, "heat_carriers_along_the_best_direction": {"median_speed_km_per_s": 2.6, "median_lifetime_ps": 11, "percent_of_heat_capacity_that_carries_half_the_heat": 0.28}, "heat_carriers_along_the_worst_direction": {"median_speed_km_per_s": 1.6, "median_lifetime_ps": 13, "percent_of_heat_capacity_that_carries_half_the_heat": 0.2}, "frequency_below_which_heat_is_carried_cm-1": {"50%": 51, "90%": 197}, "percent_of_heat_by_frequency_cm-1": {"0 to 100": 76, "100 to 200": 14, "200 to 300": 2, "300 to 400": 1, "400 to 500": 0, "500 to 600": 2, "over 600": 4}, "percent_of_heat_by_branch": {"1": 15, "2": 28, "3": 30, "4": 2, "5": 3, "6": 1, "7 to 36": 22}, "modes_that_carry_the_most_heat": [{"branch": 2, "at": "q = (1/5, 0, 0)", "equivalent_wavevectors": 2, "frequency_cm-1": 17, "speed_km_per_s": 3.2, "lifetime_ps": 170, "percent_of_heat": 3.8}, {"branch": 3, "at": "q = (1/5, 1/13, 0)", "equivalent_wavevectors": 4, "frequency_cm-1": 49, "speed_km_per_s": 5.6, "lifetime_ps": 22, "percent_of_heat": 3.3}, {"branch": 3, "at": "q = (1/5, 0, 0)", "equivalent_wavevectors": 2, "frequency_cm-1": 32, "speed_km_per_s": 5.9, "lifetime_ps": 34, "percent_of_heat": 2.7}, {"branch": 3, "at": "q = (1/5, 0, −1/7)", "equivalent_wavevectors": 2, "frequency_cm-1": 32, "speed_km_per_s": 5.0, "lifetime_ps": 38, "percent_of_heat": 2.6}, {"branch": 3, "at": "q = (0, 1/13, 0)", "equivalent_wavevectors": 2, "frequency_cm-1": 41, "speed_km_per_s": 6.0, "lifetime_ps": 22, "percent_of_heat": 2.4}, {"branch": 2, "at": "q = (0, 1/13, 0)", "equivalent_wavevectors": 2, "frequency_cm-1": 21, "speed_km_per_s": 3.1, "lifetime_ps": 74, "percent_of_heat": 2.3}, {"branch": 3, "at": "q = (1/5, 1/13, −1/7)", "equivalent_wavevectors": 4, "frequency_cm-1": 49, "speed_km_per_s": 5.3, "lifetime_ps": 15, "percent_of_heat": 2.0}, {"branch": 3, "at": "q = (0, 1/13, 1/7)", "equivalent_wavevectors": 4, "frequency_cm-1": 44, "speed_km_per_s": 5.3, "lifetime_ps": 13, "percent_of_heat": 1.8}], "heat_capacity_weighted_anharmonic_linewidth_percent_of_frequency": 4.7, "cubic_forces_at_classical_thermal_displacements_percent_of_harmonic": 18, "four_phonon_percent_of_heat_carrying_phonons_scattering": 10, "tunnelling_percent_of_conductivity": 9}, "ground_state": {"method": "r²SCAN", "program": "dft", "energy_above_hull_meV_per_atom": 6, "magnetic_order": "antiferromagnetic"}, "notes_on_the_results": {"notes": ["The direction of the lowest principal value lies 3° from the normal to a and b.", "The conductivity would be 12% higher without four-phonon scattering, and unchanged in the relaxation-time approximation.", "Our own correction for the longest sound waves, which phono3py's mesh samples poorly, gives 12% of the conductivity.", "The grains' walls are taken to scatter every phonon. The conductivity in grains includes 0.32 W/(m K) of tunnelling, which was calculated again with the walls' scattering added to the modes' widths. The values by axis within one grain include tunnelling.", "Tunnelling isn't calculated again for the mean values without four-phonon scattering and with one isotope of each element, but is held at 0.32 W/(m K).", "By the fitted force constants, the lowest optical mode at Γ is 77 cm⁻¹, moving the atoms mostly along b, with 74% of its kinetic energy on Gd and 12% on Pd; and the lowest mode of the waves that double the cell, at q = (0, 0, 1/2), is 33 cm⁻¹, moving the atoms mostly along b, with 60% of its kinetic energy on Gd, 27% on Pd and 12% on O. Under 40 cm⁻¹ the fit can be off by tens of cm⁻¹, and can hide a weak instability. A mode can be low because its atoms are heavy, so these shares needn't show which atom is held most loosely.", "At 300 K its phonons are strongly damped. Heat then also shifts their frequencies, which is left out, and can change the value by a third or more.", "A separate calculation of its harmonic spectrum, by frozen waves, found no imaginary mode at its own wavevectors.", "The remaining notes are on the crystal's structure and ground state.", "At its size, the gap in r²SCAN is typically 20 to 40% too narrow, by our tests, and can be under half the real one."]}, "run_times": {"this_property": ["Drawing of randomly displaced supercells: 2 s on 4 vCPUs (AMD EPYC).", "r²SCAN single point, 122 runs (spin-polarised): from 12 s (36 atoms, 2×2×2 k-mesh) to 62 s (60 atoms, 18 k-points) on 16 vCPUs (AMD EPYC), summing to 60 min.", "PBEsol single point, 2 runs (12 atoms, spin-polarised): 15 s (60 k-points) and 46 s (225 k-points) on 4 vCPUs (AMD EPYC).", "PBEsol single point (12 atoms, 288 k-points, spin-polarised): 17 s on 16 vCPUs (AMD EPYC).", "PBEsol relaxation (12 atoms, 120 k-points, spin-polarised, 6 steps): 20 s on 16 vCPUs (AMD EPYC).", "PBEsol single point with band energies, 2 runs (12 atoms, 225 k-points, spin-polarised): 17 s (bands at 27 k-points) and 28 s (bands at 227 k-points) on 16 vCPUs (AMD EPYC).", "PBEsol DFPT permittivity and Born charges with their ground state (12 atoms, 128 k-points, further k-points of its own for the field's response, spin-polarised): 2.2 min on 16 vCPUs (AMD EPYC).", "phono3py and FourPhonon, phonon Boltzmann transport with three-phonon scattering and randomly sampled four-phonon processes, after a fit of force constants to given forces (12 atoms, 910 three-phonon q-points): 6.6 min on 16 vCPUs (Intel Xeon).", "Together these used 19 vCPU-hours."]}}